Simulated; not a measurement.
{"formula": "BaSb2B2O7", "space_group": "R32", "property": "electronic permittivity and Born charges", "method": {"name": "HSE06 perturbation theory, with the ions held, on the structure from r²SCAN", "program": "dft", "known_error": "In our tests of HSE06 on 19 crystals without moments, the electronic permittivity was typically 2% from the measured one, and at worst 35% too low."}, "notes": ["The indices and the reflectance, at normal incidence, hold well below the gap and above the vibrations, and the polarisability is by Clausius and Mossotti's relation. A single permittivity is a mean over directions, and the single index and the reflectance follow from the mean electronic permittivity. The principal indices are listed lowest first, and the birefringence is their spread.", "Tensors have x along a and y in the plane of a and b, and a Born tensor is that of the atom at its site's listed position, with a row for each direction of the field. An element's sites are numbered in the structure's order.", "The structure's stability wasn't tested in HSE06.", "The values leave out spin–orbit coupling.", "The remaining notes are on the crystal's structure and ground state.", "The gap in r²SCAN is typically 20 to 30% too narrow, by our tests."], "values": {"electronic_permittivity": 3.79, "refractive_index": 1.95, "principal_refractive_indices": [1.781, 2.026, 2.026], "birefringence": 0.245, "reflectance_below_the_gap": 0.103, "electronic_polarisability_Å3_per_formula_unit": 19.1, "electronic_permittivity_tensor": [[4.11, 0, 0], [0, 4.11, 0], [0, 0, 3.17]], "born_charges_e": [{"site": "Ba", "mean": 2.86, "tensor": [[2.62, 0, 0], [0, 2.62, 0], [0, 0, 3.35]]}, {"site": "Sb", "mean": 2.87, "tensor": [[3.16, 0, 0], [0, 3.16, 0], [0, 0, 2.29]]}, {"site": "B", "mean": 2.74, "tensor": [[3.18, -0.26, 0], [0.26, 3.18, 0], [0, 0, 1.87]]}, {"site": "O1", "mean": -2.17, "tensor": [[-2.02, 0, 0], [0, -2.02, 0], [0, 0, -2.47]]}, {"site": "O2", "mean": -1.99, "tensor": [[-2.63, -0.65, 0.31], [-0.75, -1.79, 0.4], [-0.05, 0.22, -1.53]]}]}, "structure": {"cell": {"a": 5.102, "c": 22.035}, "sites": [["Ba", "3a", 0, 0, 0], ["Sb", "6c", 0, 0, 0.209], ["B", "6c", 0, 0, 0.4337], ["O", "3b", 0, 0, 0.5], ["O", "18f", 0.0282, 0.5672, 0.0749]], "relaxed_in": "r²SCAN", "starting_structure": "a calculated one, made by putting other elements into a structure from the Materials Project or the Crystallography Open Database and relaxing it with the learned potential PET-OMat"}, "ground_state": {"method": "r²SCAN", "program": "dft", "energy_above_hull_meV_per_atom": 8, "magnetic_order": "none"}, "run_times": {"this_property": ["HSE06 single point (12 atoms, 25 k-points): 9 s on 16 vCPUs (AMD EPYC).", "HSE06 DFPT permittivity and Born charges with their ground state (12 atoms, 25 k-points, further k-points of its own for the field's response): 34 s on 16 vCPUs (AMD EPYC).", "Together these used 11 vCPU-minutes."]}}